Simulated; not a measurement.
{"property": "hyperfine couplings of a paramagnetic defect, as ESR and ENDOR would see them", "host": "polar orthorhombic HfO₂", "formula": "HfO2", "defect": "F on a site of O next to Mg on a site of Hf", "symbol": "F_O–Mg_Hf", "charge": 0, "spin_S": "1/2", "lies_on": "site 1 of O's 2 kinds (3 Hf at a mean 2.10 Å in the crystal)", "method": "Every coupling is calculated by DFT, and not measured, in the plane-wave PAW program VASP 6.6.1 (a patched build), with the tensors as in Szász, Hornos, Marsman and Gali (Phys. Rev. B 88, 075202). Each is under its method's name: the screened hybrid HSE06; DD-PBE0, an unscreened hybrid with a share of 1/ε∞ = 0.212 of exact exchange (with ε∞ from r²SCAN in our DFT code); the meta-GGA r²SCAN; or the GGA PBEsol. With less exact exchange a trapped carrier tends to spread further. The cell has 144 sites, on r²SCAN's lattice from our DFT code, with the Γ point alone, a cutoff of 405 eV and the PAW files F, Hf_sv, Mg_pv and O. The starting structure and the spin came from an earlier search over sites, shapes and spins, in r²SCAN and HSE06 in our DFT code. HSE06 relaxed it at that spin, aiming at forces under 0.05 eV/Å. Each method was then made self-consistent at that one structure and spin, from HSE06's orbitals. The contact term includes VASP's perturbative term for the core's polarisation at F and O, which VASP finds with a GGA's potential in every method. It leaves out the frozen core's polarisation at Hf and Mg. No quadrupole coupling is given for Hf, as the field gradient there depends too much on the PAW file or on spin–orbit coupling. The calculation is scalar-relativistic, with no spin–orbit coupling, and so has no g shift and no orbital term. It has no vibrations either. Nuclear spins, moments and abundances are from EasySpin's table, after Stone (IAEA INDC(NDS)-0658 and 0650).", "lab_check": "For nuclei other than transition-metal guests' own, the method passed its check against 73 measured couplings of 45 centres: HSE06's median error in a coupling's size was 7%, with 65 within 30%. DD-PBE0's was 7%, r²SCAN's 10% and PBEsol's 19%. HSE06's median error in 16 measured quadrupole couplings' sizes was 8%, and 58 of 71 centres had the point group of their source's model. Signs weren't checked, and many of the measured values were read from abstracts or from others' tables. Another 8 measured centres have no finished calculation.", "known_error": "In tests in HSE06 on a few centres, the largest coupling of the atom with the most spin changed by up to 7% in a cell twice as large (5 centres, in SiC, AlN, Si₃N₄ and HfO₂), by up to 3% with a higher cutoff and finer grids (9 centres), and by under 1% when relaxed further (10). In the first two of those tests, weaker couplings changed by up to 11% and 6%. All of those were at the Γ point. For five more centres in smaller cells of InGaZnO₄, In₂O₃ and ZnO, three of them at a mean-value point, the higher cutoff and finer grids changed none by over 4%. In narrower gaps the spin reaches further, and the errors are larger: for Se⁺ in Si, in PBEsol, 512 sites on a mesh changed the nearest Si's coupling by about 20%, and a weaker one by over a factor of two. Each PAW file was tested on a few small radicals or free ions, against all-electron X2C in PySCF in the same functional, with the coupling's operator by our own code. Each isotope below has VASP's error in a for the worst test with s-like spin, and for the worst with pure p or d spin, whose a comes from polarisation alone, where there was such a test. Those errors are percentages of the all-electron HSE06 value, and a positive one lies on the side away from zero. With p or d spin, much of r²SCAN's and PBEsol's difference from HSE06 in a is this error in the core's treatment, so b and the atoms' spins compare the functionals more fairly. The field gradients weren't tested in that way. Quadrupole couplings of B, Zn, Ga, Ge and In may be somewhat off. Searching 61 defects again, with three times the random moves, found a lower state at 7 of their 183 stable charges (4%).", "definitions": "Couplings are for H = S·A·I, with the state's whole spin S, and include the sign of the isotope's magnetic moment. The isotropic part a is the contact term. The axial part b is half of the dipolar principal value of largest size, so an axial tensor has a + 2b along its axis and a − b across it. At g = 2, 28.0 MHz splits a line by 1 mT. Vzz is the electric field gradient's principal value of largest size, and η is |Vxx − Vyy|/|Vzz|. In the methods other than HSE06, b and Vzz are from the principal values whose axes lie nearest to HSE06's. An atom's spin is the net spin, in electrons, of all the space that is nearer to it than to any other atom, so a vacancy's is shared among its neighbours. The parts by angular momentum are those within its PAW sphere, which misses much of a diffuse orbital and can take in some of a neighbour's. Places are in Å from the defect's middle. They and the axes are in the Cartesian frame of the primitive cell below. A small v is a vacancy.", "notes": ["In the search this charge was never the lowest, at any Fermi level in the gap, so it would be seen only out of equilibrium, as after light or irradiation.", "In the search for starts this host's cell held electrons even around isovalent Zr, so a weakly held electron may be partly the host's own."], "structure_in_HSE06": {"in_words": "One Mg lies on a 7-fold site of Hf, with 6 O at 2.08 to 2.30 Å and 1 F at 2.33 Å. One F lies on a 3-fold site of O, with 2 Hf at 2.10 to 2.22 Å, 1 Mg at 2.33 Å and 4 O at 2.54 to 2.70 Å. Those two atoms are 2.33 Å apart.", "atoms_as_element_x_y_z_spin": ["Mg -0.24 -0.59 -0.97 0.00", "F 0.24 0.59 0.97 0.00", "O -1.67 -1.41 0.30 0.00", "O -1.15 1.15 -1.70 0.85", "Hf -0.68 2.37 1.63 0.00", "O 0.84 -1.88 -2.26 0.00", "O 0.99 -1.75 0.34 0.00", "O 1.42 0.60 -1.69 0.05", "Hf 2.07 -0.49 1.60 0.00", "O -1.90 -1.48 -2.29 0.01", "O -2.33 1.29 0.86 0.00", "O 2.83 1.24 0.85 0.00", "O 1.47 0.57 3.37 0.00", "O 0.91 3.20 0.32 0.00", "O -1.15 1.28 3.39 0.00"]}, "spin_on_all_atoms_by_element": {"HSE06": {"F": 0.0, "Hf": -0.03, "Mg": -0.01, "O": 1.03}, "DD-PBE0": {"F": 0.0, "Hf": -0.02, "Mg": -0.01, "O": 1.03}, "r²SCAN": {"F": 0.0, "Hf": -0.03, "Mg": -0.01, "O": 1.03}, "PBEsol": {"F": 0.0, "Hf": -0.02, "Mg": 0.0, "O": 1.03}}, "isotopes": {"¹⁹F": {"I": "1/2", "γ/2π_MHz/T": 40.078, "natural_abundance_percent": 100.0, "tests_on_radicals": {"with s-like spin": {"all_electron_a_in_HSE06_MHz": 999, "VASP's_error_percent": {"HSE06": -1, "r²SCAN": 7, "PBEsol": 0}}, "with pure p spin": {"all_electron_a_in_HSE06_MHz": 153, "VASP's_error_percent": {"HSE06": 32, "r²SCAN": 205, "PBEsol": 59}}, "VASP's_error_in_b_in_HSE06_percent": 1}}, "²⁵Mg": {"I": "5/2", "γ/2π_MHz/T": -2.608, "Q_barn": 0.199, "natural_abundance_percent": 10.0, "tests_on_radicals": {"with s-like spin": {"all_electron_a_in_HSE06_MHz": -177, "VASP's_error_percent": {"HSE06": 0, "r²SCAN": -6, "PBEsol": 0}}, "VASP's_error_in_b_in_HSE06_percent": 1}}, "¹⁷O": {"I": "5/2", "γ/2π_MHz/T": -5.774, "Q_barn": -0.0256, "natural_abundance_percent": 0.038, "tests_on_radicals": {"with s-like spin": {"all_electron_a_in_HSE06_MHz": -275, "VASP's_error_percent": {"HSE06": 3, "r²SCAN": 15, "PBEsol": 6}}, "with pure p spin": {"all_electron_a_in_HSE06_MHz": -58.8, "VASP's_error_percent": {"HSE06": 5, "r²SCAN": 69, "PBEsol": 19}}, "VASP's_error_in_b_in_HSE06_percent": 2}}, "¹⁷⁷Hf": {"I": "7/2", "γ/2π_MHz/T": 1.728, "Q_barn": 3.37, "natural_abundance_percent": 18.6, "tests_on_radicals": {"with pure d spin": "none", "with s-like spin": {"all_electron_a_in_HSE06_MHz": 511, "VASP's_error_percent": {"HSE06": 10, "r²SCAN": 10, "PBEsol": 12}}, "VASP's_error_in_b_in_HSE06_percent": -7}}}, "about_the_shells": "No symmetry was imposed on the runs. The approximate point group has those of the crystal's operations that keep the nearby atoms within 0.07 Å (0.2 Å in a flexible network, if its bonds match), and the main spins and their couplings within 15%, in HSE06 or on a mesh if one was run. Spins and tensors are averaged over it, since the supercell and its k-point often have less symmetry than the defect. Where they split like nuclei by more than that, the group found is too low. A shell is the nuclei of one element that lie about as far from the defect's middle and whose principal values match within about 5% of the largest, by symmetry or by chance. Its values are their mean, and its place, neighbours and axis are those of one of them. Only the defect's own atoms, those with the most spin and the most strongly coupled are given, and none that lies nearly as close to the defect's image in the next cell. The values are for one frozen structure, whose spin can be gathered on fewer atoms than ESR finds. A real centre that hops or tunnels between like distortions shows their average, and one on another of the host's sites may differ.", "approximate_point_group": "C1", "shells": [{"nucleus": "¹⁹F", "count": 1, "role": "the defect's own", "place_Å": "0.24 0.59 0.97", "from_the_nearest_atom_with_the_most_spin_Å": 3.06, "neighbours": "2 Hf at 2.10 to 2.22 Å and 1 Mg at 2.33 Å", "spin_on_each_atom": {"HSE06": 0.001, "DD-PBE0": 0.001, "r²SCAN": 0.0, "PBEsol": 0.001}, "spin_in_its_sphere_in_HSE06": {"p": 0.001}, "isotropic_a_MHz": {"HSE06": -1.29, "DD-PBE0": -1.55, "r²SCAN": -2.35, "PBEsol": -2.86}, "core's_part_of_a_in_HSE06_MHz": -1.16, "axial_b_MHz": {"HSE06": 3.92, "DD-PBE0": 3.87, "r²SCAN": 3.69, "PBEsol": 3.4}, "principal_values_in_HSE06_MHz": [6.55, -5.25, -5.18], "axis_of_b_in_HSE06": "0.41 -0.24 0.88"}, {"nucleus": "²⁵Mg", "count": 1, "role": "the defect's own", "place_Å": "-0.24 -0.59 -0.97", "from_the_nearest_atom_with_the_most_spin_Å": 2.1, "neighbours": "6 O at 2.08 to 2.30 Å and 1 F at 2.33 Å", "spin_on_each_atom": {"HSE06": -0.005, "DD-PBE0": -0.005, "r²SCAN": -0.005, "PBEsol": -0.004}, "spin_in_its_sphere_in_HSE06": {"s": -0.001, "p": -0.001}, "isotropic_a_MHz": {"HSE06": 2.87, "DD-PBE0": 2.83, "r²SCAN": 2.82, "PBEsol": 2.73}, "axial_b_MHz": {"HSE06": -0.24, "DD-PBE0": -0.24, "r²SCAN": -0.17, "PBEsol": -0.16}, "principal_values_in_HSE06_MHz": [3.12, 3.1, 2.39], "axis_of_b_in_HSE06": "-0.42 0.84 -0.35", "quadrupole_coupling_eQVzz/h_MHz": {"HSE06": 8.81, "DD-PBE0": 8.8, "r²SCAN": 9.02, "PBEsol": 8.66}, "η_in_HSE06": 0.23}, {"nucleus": "¹⁷O", "count": 1, "role": "the one with the most spin in HSE06", "place_Å": "-1.15 1.15 -1.70", "neighbours": "1 Mg at 2.10 Å and 2 Hf at 2.24 to 2.27 Å", "spin_on_each_atom": {"HSE06": 0.847, "DD-PBE0": 0.828, "r²SCAN": 0.765, "PBEsol": 0.615}, "spin_in_its_sphere_in_HSE06": {"s": 0.012, "p": 0.677}, "isotropic_a_MHz": {"HSE06": -47.0, "DD-PBE0": -44.0, "r²SCAN": -92.5, "PBEsol": -23.7}, "core's_part_of_a_in_HSE06_MHz": 107, "axial_b_MHz": {"HSE06": -126, "DD-PBE0": -124, "r²SCAN": -115, "PBEsol": -90.7}, "principal_values_in_HSE06_MHz": [-299, 79.5, 78.2], "axis_of_b_in_HSE06": "0.78 0.50 0.38", "quadrupole_coupling_eQVzz/h_MHz": {"HSE06": -14.4, "DD-PBE0": -14.1, "r²SCAN": -12.9, "PBEsol": -9.62}, "η_in_HSE06": 0.06}, {"nucleus": "¹⁷O", "count": 1, "place_Å": "-3.69 0.58 -1.68", "from_the_nearest_atom_with_the_most_spin_Å": 2.6, "neighbours": "3 Hf at 2.02 to 2.21 Å", "spin_on_each_atom": {"HSE06": 0.064, "DD-PBE0": 0.069, "r²SCAN": 0.083, "PBEsol": 0.105}, "spin_in_its_sphere_in_HSE06": {"s": 0.002, "p": 0.058}, "isotropic_a_MHz": {"HSE06": -12.6, "DD-PBE0": -12.0, "r²SCAN": -16.5, "PBEsol": -9.14}, "core's_part_of_a_in_HSE06_MHz": 9.5, "axial_b_MHz": {"HSE06": -11.4, "DD-PBE0": -12.2, "r²SCAN": -14.3, "PBEsol": -16.7}, "principal_values_in_HSE06_MHz": [-35.5, -1.34, -1.12], "axis_of_b_in_HSE06": "1.00 -0.03 0.00", "quadrupole_coupling_eQVzz/h_MHz": {"HSE06": 1.9, "DD-PBE0": 1.87, "r²SCAN": 1.79, "PBEsol": 1.73}, "η_in_HSE06": 0.57}, {"nucleus": "¹⁷O", "count": 1, "place_Å": "1.42 0.60 -1.69", "from_the_nearest_atom_with_the_most_spin_Å": 2.62, "neighbours": "2 Hf at 2.00 to 2.09 Å and 1 Mg at 2.16 Å", "spin_on_each_atom": {"HSE06": 0.047, "DD-PBE0": 0.054, "r²SCAN": 0.078, "PBEsol": 0.116}, "spin_in_its_sphere_in_HSE06": {"s": 0.002, "p": 0.042}, "isotropic_a_MHz": {"HSE06": -9.51, "DD-PBE0": -9.29, "r²SCAN": -14.4, "PBEsol": -8.83}, "core's_part_of_a_in_HSE06_MHz": 6.87, "axial_b_MHz": {"HSE06": -8.42, "DD-PBE0": -9.4, "r²SCAN": -13.0, "PBEsol": -18.0}, "principal_values_in_HSE06_MHz": [-26.3, -1.22, -0.97], "axis_of_b_in_HSE06": "0.93 -0.36 -0.01", "quadrupole_coupling_eQVzz/h_MHz": {"HSE06": -1.24, "DD-PBE0": -1.2, "r²SCAN": -1.12, "PBEsol": -1.27}, "η_in_HSE06": 0.66}, {"nucleus": "¹⁷⁷Hf", "count": 1, "place_Å": "-0.59 2.28 -3.55", "from_the_nearest_atom_with_the_most_spin_Å": 2.24, "neighbours": "7 O at 2.02 to 2.24 Å", "spin_on_each_atom": {"HSE06": -0.01, "DD-PBE0": -0.01, "r²SCAN": -0.01, "PBEsol": -0.008}, "spin_in_its_sphere_in_HSE06": {"p": -0.001, "d": -0.01}, "isotropic_a_MHz": {"HSE06": -16.0, "DD-PBE0": -15.4, "r²SCAN": -15.5, "PBEsol": -12.6}, "axial_b_MHz": {"HSE06": 0.33, "DD-PBE0": 0.31, "r²SCAN": 0.27, "PBEsol": 0.03}, "principal_values_in_HSE06_MHz": [-16.5, -16.1, -15.3], "axis_of_b_in_HSE06": "-0.44 0.80 0.42"}, {"nucleus": "¹⁷⁷Hf", "count": 1, "place_Å": "-2.95 2.29 -0.92", "from_the_nearest_atom_with_the_most_spin_Å": 2.27, "neighbours": "7 O at 2.02 to 2.27 Å", "spin_on_each_atom": {"HSE06": -0.011, "DD-PBE0": -0.011, "r²SCAN": -0.011, "PBEsol": -0.009}, "spin_in_its_sphere_in_HSE06": {"p": -0.001, "d": -0.011}, "isotropic_a_MHz": {"HSE06": -14.6, "DD-PBE0": -14.2, "r²SCAN": -14.5, "PBEsol": -12.0}, "axial_b_MHz": {"HSE06": -0.56, "DD-PBE0": -0.53, "r²SCAN": -0.46, "PBEsol": -0.34}, "principal_values_in_HSE06_MHz": [-15.7, -14.5, -13.5]}, {"nucleus": "¹⁷O", "count": 1, "place_Å": "-2.35 1.26 -4.18", "from_the_nearest_atom_with_the_most_spin_Å": 2.76, "neighbours": "3 Hf at 2.05 to 2.14 Å", "spin_on_each_atom": {"HSE06": 0.022, "DD-PBE0": 0.023, "r²SCAN": 0.025, "PBEsol": 0.027}, "spin_in_its_sphere_in_HSE06": {"s": 0.001, "p": 0.021}, "isotropic_a_MHz": {"HSE06": -5.54, "DD-PBE0": -5.29, "r²SCAN": -6.15, "PBEsol": -3.94}, "core's_part_of_a_in_HSE06_MHz": 3.31, "axial_b_MHz": {"HSE06": -4.26, "DD-PBE0": -4.4, "r²SCAN": -4.67, "PBEsol": -4.64}, "principal_values_in_HSE06_MHz": [-14.1, -1.33, -1.23], "axis_of_b_in_HSE06": "0.37 0.02 0.93", "quadrupole_coupling_eQVzz/h_MHz": {"HSE06": 2.34, "DD-PBE0": 2.3, "r²SCAN": 2.19, "PBEsol": 2.01}, "η_in_HSE06": 0.63}], "agreement_between_methods": {"about": "Each is against HSE06. The overlap is 1 − Σ|s − s′|/Σ(|s| + |s′|) over all atoms, and is 1 where their spins are the same. The counts and the mean are over the shells above that have a principal value of 5 MHz or more in HSE06, and the mean is of the changes' sizes, in the principal value whose axis lies nearest to that of HSE06's largest. DD-PBE0 has nearly HSE06's share of exact exchange in this host, so their agreement is little test.", "DD-PBE0": {"overlap_of_the_atoms'_spins": 0.98, "shells_with_the_same_sign_of_a": "7 of 7", "same_strongest_shell": true, "mean_change_in_the_largest_principal_value_percent": 3}, "r²SCAN": {"overlap_of_the_atoms'_spins": 0.92, "shells_with_the_same_sign_of_a": "7 of 7", "same_strongest_shell": true, "mean_change_in_the_largest_principal_value_percent": 18}, "PBEsol": {"overlap_of_the_atoms'_spins": 0.78, "shells_with_the_same_sign_of_a": "7 of 7", "same_strongest_shell": true, "mean_change_in_the_largest_principal_value_percent": 30}}, "host_crystal": {"space_group": "Pca2_1", "primitive_cell_Å": ["0.0000 5.0301 0.0000", "0.0000 0.0000 5.0588", "5.2461 0.0000 0.0000"], "supercell_matrix": [[-2, 1, -1], [1, -2, -1], [-1, -2, 1]], "nearest_image_Å": 12.4}, "run_times": ["a rough start in PBEsol or PBEsol+U, an HSE06 relaxation, and the couplings in HSE06 and then in the three other methods, in VASP (144 atoms): 7,642 s on 16 vCPUs (AMD EPYC)."]}